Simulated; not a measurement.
{"formula": "MnNiRuZn", "space_group": "P4mm", "property": "optical response and colour of a metal", "method": {"name": "r²SCAN", "program": "dft", "known_error": "In our tests on 21 metals, its reflectance near 633 nm missed the measured one by 4 percentage points in the median, but by 19 to 28 in copper, TiN and AuAl₂, and in an earlier test by 38 in VN."}, "notes": ["The spectrum is that of independent particles, without local fields or spin–orbit coupling. The free electrons' damping isn't calculated, but taken as 0.1 eV. The transitions between bands are smeared by 0.1 eV, and their lifetimes, which would smooth peaks and dips, are left out.", "A reflectance is a flat surface's at normal incidence, and the colour is that of its mirror reflection in daylight. They and ε are means over polarisations. The film is free-standing and has that mean ε, and the sunlight is AM1.5G. The sphere is far smaller than the wavelength, and a value for a range is a mean over photon energy. The dip is the lowest clear local minimum from 390 to 750 nm, and its place is only rough.", "These are the figures of the magnetic order that is given, and can change much with that order. The plasma energy and colour can be far off if the moments are false.", "The lowest plasmon is taken as the first energy at which ε₁ rises through zero with an ε₂ under 2, or under 5 if that zero is sharp. The strongest peak of energy loss can lie far higher. Over 8 eV ε₁ often grazes zero, so the plasmon can be many eV wide, and another zero could have counted. Its energy hasn't been tested against measurement.", "The remaining notes are on the crystal's structure and ground state.", "r²SCAN can give a metal moments that are too large, or that the real one lacks, and can choose the wrong order."], "values": {"unscreened_plasma_energy_of_free_electrons_eV": 3.9, "least_unscreened_plasma_energy_over_polarisations_eV": 2.95, "polarisation_of_plasmon_and_onset": "across c", "lowest_plasmon_eV": 13.24, "interband_onset_eV": null, "reflectance_percent": {"450 nm": 53, "550 nm": 59, "633 nm": 60, "650 nm": 61}, "permittivity_at_633_nm": {"ε1": 0.5, "ε2": 31}, "dip_in_reflectance": {"wavelength_nm": 390, "reflectance_percent": 51}, "interband_ε2": {"0.5 eV": 54, "0.75 eV": 41, "1 eV": 35, "1.25 eV": 28, "1.5 eV": 33, "2 eV": 30, "3 eV": 17, "5 eV": 6.9}, "colour_CIELAB": {"L*": 81, "a*": -1, "b*": 6, "C*": 6}, "sunlight_absorbed_by_an_opaque_piece_percent": 41, "daylight_through_a_10_nm_film_percent": 17, "width_of_hyperbolic_range_eV": 0.0, "absorption_of_a_small_sphere_in_water_um2_per_um3": {"400 to 700 nm": 12, "700 to 1350 nm": 3.9}, "mean_interband_ε2_from_800_to_2500_nm": 37}, "structure": {"cell": {"a": 2.93, "c": 5.877}, "sites": [["Mn", "1a", 0, 0, 0], ["Ni", "1b", 0.5, 0.5, 0.243], ["Ru", "1b", 0.5, 0.5, 0.7521], ["Zn", "1a", 0, 0, 0.4764]], "relaxed_in": "r²SCAN", "starting_structure": "a calculated one from the Alexandria database"}, "ground_state": {"method": "r²SCAN", "program": "dft", "energy_above_hull_meV_per_atom": 47, "magnetic_order": "ferromagnetic"}, "notes_on_the_results": {"notes": ["The free electrons' plasma energy is 3.90 eV (4.3 across c and 3.0 along c). The plasmon is given for light polarised across c, where the crystal conducts best. That polarisation's ε₁ first rises through zero at 1.06 eV, but with an ε₂ of 32 that is too damped to count as a plasmon. The lowest zero that is sharp, or has little loss, is the plasmon at 13.24 eV.", "Up to 8 eV, the mean ε₂ of the transitions between bands has local peaks of 54 at 0.5 eV and 34 at 1.6 eV. For light polarised across c, the ε₂ of the transitions between bands is already over 1 at 0.3 eV, the lowest energy that is looked at, so no onset is given. A clear window, in which it stays under 1 just above the plasmon, is looked for only where the plasmon lies under 5 eV.", "At 633 nm, by axis, ε is −1.9 + 28i across c and 5.3 + 35i along c.", "The absorption of a small sphere of it in water has no strong, clear peak between 0.5 and 5 eV, but rises to 78 μm² per μm³ by 5 eV. The sphere's plasmon needs ε₁ near −3.5 and a small ε₂.", "From 0.33 eV to 1.06 eV, ε₁ is negative for one polarisation and positive for another, and that is the widest of several such stretches. But to count as hyperbolic it has to be larger in size than ε₂ in both, and no such range is 0.05 eV wide. Within that stretch it comes nearest at 0.44 eV, where ε is −41 + 73i across c and 24 + 61i along c."]}, "run_times": {"this_property": ["r²SCAN single point with independent-particle optics (4 atoms, 4,096 k-points, 65 bands, k·p interpolation between the k-points, spin-polarised): 4.3 min on 4 vCPUs (AMD EPYC)."]}}